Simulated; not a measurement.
{"subject": "Si₃Ge with B on 1.04% of the Si sites (3.8×10²⁰ cm⁻³)", "series": ["Dopants on 1.04% of the Si sites of Si₃Ge (3.8×10²⁰ cm⁻³)", "B on Si in Si₃Ge"], "host": {"name": "Si₃Ge", "space_group": "P-4m2", "conventional_vectors_ang": {"a": [0.0, -3.886, 0.0], "b": [3.886, 0.0, 0.0], "c": [0.0, 0.0, 5.493]}, "about": "Its lattice was relaxed beforehand in our DFT code, with r²SCAN. It's an ordered model of an alloy whose real crystals are usually disordered.", "conduction_edge_at": "M", "valence_edge_at": "Γ"}, "cell": {"about": "One neutral dopant in a periodic cell with the undoped lattice, so the dopants form an ordered array, all of them substitutional, with no pairs, clusters or compensating defects. It doesn't show whether so much can be dissolved, or how much of it would be active in a real sample. In particular, one neutral dopant can't form a negative DX centre by taking another's electron.", "formula": "Ge32Si95B", "nearest_dopants_apart_ang": 15.5, "vectors_ang": [[7.771, 7.771, 10.985], [7.771, -7.771, -10.985], [-7.771, 7.771, -10.985]]}, "structure": {"method": "r²SCAN in VASP 6.6.1 (our patched build), on a k-mesh of 3×3×3, through Γ, with our own optimiser. PBEsol first relaxed 12 starts with no symmetry in a cell of 64 atoms: the dopant on each of the 2 distinct sites, and on the best one or two, with its neighbours moved out or in, with a bond broken in either of two ways, and shaken. r²SCAN then relaxed the lowest few there, each with the symmetry that it nearly had, and the best once more with no symmetry and a bond stretched. The lowest, and up to three others that might be lower at this concentration, were then relaxed in this cell. A form with less symmetry is taken only if it's lower by about 0.03 eV. In r²SCAN, a dopant whose valence differs from the replaced atom's began with a moment, and unless one is given lost it, or was lower without it. A hybrid's own relaxation, which wasn't run, might trap a carrier that this leaves free.", "site": "Si 1c, beside 4 Si", "point_group": "-42m", "keeps_the_site's_symmetry": true, "dopant's_move_ang": 0.0, "bonds_ang": ["Si 2.095", "Si 2.095", "Si 2.095", "Si 2.095"], "the_replaced_atom's_bonds_ang": ["Si 2.362", "Si 2.362", "Si 2.362", "Si 2.362"], "atoms_near_the_dopant_ang": ["B 0.000 0.000 0.000", "Si -1.725 0.000 -1.190", "Si 0.000 -1.725 1.190", "Si 0.000 1.724 1.190", "Si 1.724 0.000 -1.190", "Ge -1.920 -1.894 -2.697", "Ge -1.894 -1.920 2.697", "Ge -1.920 1.894 -2.697", "Si 0.000 3.814 0.013", "Ge 1.894 -1.920 2.697", "Ge 1.920 -1.894 -2.697", "Si 3.814 0.000 -0.013", "Ge -1.894 1.920 2.697", "Ge 1.894 1.920 2.697", "Ge 1.920 1.894 -2.697", "Si 0.000 -3.814 0.013", "Si -3.814 0.000 -0.013"], "other_forms": [{"energy_over_it_eV": 0.12, "site": "Si 2g, beside 2 Si and 2 Ge", "point_group": "mm2", "keeps_the_site's_symmetry": true, "dopant's_move_ang": 0.02, "bonds_ang": ["Si 2.091", "Si 2.091", "Ge 2.154", "Ge 2.154"]}], "notes": ["Another site or form lies close, and the other methods might prefer it."]}, "lattice_strain": {"method": "r²SCAN in VASP 6.6.1 (our patched build): the doped cell's stress, less the undoped cell's and corrected for the plane waves' cutoff and the forces left on its atoms, over the host's stiffness. This is the strain that would free the cell, to first order, averaged over the dopant's orientations. It includes the free carriers' own effect. The bands below are at the undoped lattice, and the gap's further change is the undoped host's under this strain, in r²SCAN.", "known_error": "Against measured lattices, for 17 dopants in Si, Ge, diamond, GaAs, GaSb and two oxides, the median error in the strain over the dopants' density was 0.25 Å³, or 9%, with every sign right, which passed our check. In those oxides, Nb's in SrTiO₃ was 1% too large, and Sn's in In₂O₃ 37% too small. It has no layered host.", "mean_linear_strain_percent": -0.23, "by_axis_percent": {"across c": -0.245, "along c": -0.198}, "linear_strain_over_the_dopants'_density_ang3": -6.09, "gap's_further_change_eV": -0.016}, "bands": {"method": "Each method is a self-consistent run in VASP 6.6.1 (our patched build) on the structure above, with a Gaussian smearing of 0.08 eV and no spin–orbit coupling. Our own script unfolds its orbitals by projecting them on the host's Bloch states. A doped cell's band edge is where most of the weight of the host's edge state has gone, so the dopant's own states may lie in the gap beyond it. Where the dopant splits degenerate states, an edge or valley is the mean of those that fold onto one k-point of the cell. Changes are from the same cell with no dopant, and an edge's own shift is against the mean potential at the cores of the host's atoms beyond the dopant's neighbours. A share on an atom is that of the weight within all the atoms' spheres. Carriers count as free where over half of their orbital (or 35%, if that gives a whole number of them) lies on the host's few states nearest the edge, or nearly all on its nearest dozen, and the edge itself holds some. Two filled orbitals that share one such state evenly count as one. The plane waves reach 330 eV, with the PAW files B_GW, Ge_GW and Si_GW. The undoped host's Fermi surface for that many carriers comes from fine k-meshes of its primitive cell, in the same method, at 0 K, and gives the rigid bands' values. The unfolded band's shift and slope at 4 pairs of k-points then give the values with the dopant, and those with the same carriers in a uniform background in its place. Those points lie away from the array's Bragg planes, on HSE06's surface for the nearest of 0.5, 1, 2 or 3 carriers in the cell. An ordered array also slows an orbital just by mixing in the host's states that it folds nearby, as a random alloy wouldn't. So the slope is divided by that which the same mixture of up to 14 of the nearest would have in the rigid bands. The Fermi level and the edges keep the array's repulsion between those states, except among nearly level ones, whose mean is taken. The optical mass is ne²/ε₀ωp², with ωp unscreened, so a measured plasma edge lies lower by about √ε∞. It has no enhancement by phonons. None of these functionals has the carriers' dynamical screening, which narrows a real doped crystal's gap, and only the hybrid has part of their exchange. The array folds host states near the valence edge onto each other, and the dopant's self-consistent potential mixes them. The scattering potential is the root-mean-square matrix element between those that first become nearly level, about 0.25 eV from the edge and 0.49 Å⁻¹ apart, times the cell's volume. Where a second band is nearly level at the same wavevector, the mean includes the element with it too, which may be zero by symmetry. In the Born approximation the rate of scattering between them goes as its square. It isn't a mobility, and says nothing of scattering between other states. It's left out where the dopant mixes them strongly with further levels.", "known_error": "The masses missed our check against measured plasma energies: for 10 pairs of host and dopant, HSE06's median error was 32%, and the meta-GGAs' 19 to 34%. In HSE06, Mo in In₂O₃ got no mass, and counts as a miss. P in Ge was within 1%, Sn in In₂O₃ about 10% too light, C in GaAs 45% too heavy, and Nb in SrTiO₃ 65% too light. Two labs' masses for Al in ZnO themselves differ by a factor of 1.8. The rise of the absorption edge, or of the Fermi level over the valence edge, missed our check: for 10 donors in oxides and GaN, HSE06's was always above the measured one, by a median of 0.24 eV, or 82%, and the meta-GGAs' by 0.23 to 0.29 eV. It had the right order in 39 of the 41 pairs of one lab's samples that differ by over 0.05 eV. The gap's narrowing by carriers missed our check: for Si in β-Ga₂O₃ and Zn in GaAs, HSE06 gave only about 12% of that inferred from measurements, and the meta-GGAs about 5%. In our tests on F in ZnO and Al in Si, a cutoff of 620 eV with finer grids moved the meta-GGAs' change of gap, Fermi level and mass by at most 1%. For Al in 54 atoms of Si, a finer k-mesh moved HSE06's by 3%, 1% and under 1%. The array's shape matters. For 147 dopants in two shapes of cell, scaled to one concentration, r²SCAN's change of gap differed by a median of 0.012 eV (28% of it), and for one in ten by over 0.04 eV, or more than its own size. Between two shapes of cell, for 120 donors and acceptors in r²SCAN, the dopant's effect on the Fermi level differed by a median of 0.006 eV (2% of its depth), and for one in ten by over 0.04 eV (9%). Its effect on the mass differed by under 4% of the mass for nine in ten.", "HSE06, a screened hybrid": {"k_mesh": "2×2×2, shifted off Γ", "spin": "It was run without spin.", "outcome": "Each dopant gives 1 free hole to the host's valence band, or 3.8×10²⁰ cm⁻³.", "undoped_gap_eV": 0.905, "gap_change_eV": -0.051, "conduction_edge": {"shift_eV": 0.015, "weight_kept_percent": 100, "on_the_dopant_percent": 0.0}, "valence_edge": {"shift_eV": 0.066, "weight_kept_percent": 99, "on_the_dopant_percent": 1.1}, "next_valleys": [{"band": "conduction", "at": "0.33 of the way from Γ to Z", "from_the_edge_when_undoped_eV": 0.18, "change_eV": 0.018}], "free_holes": {"with_the_dopant": {"fermi_level_below_the_valence_edge_eV": 0.185, "fermi_level_below_the_conduction_edge_eV": 1.04, "optical_mass_in_electron_masses": 0.324, "unscreened_plasma_energy_eV": 1.27}, "undoped_in_a_uniform_background": {"gap_change_eV": -0.011, "fermi_level_below_the_valence_edge_eV": 0.186, "optical_mass_in_electron_masses": 0.323, "unscreened_plasma_energy_eV": 1.27}, "undoped_with_rigid_bands": {"fermi_level_below_the_valence_edge_eV": 0.18, "optical_mass_in_electron_masses": 0.326, "optical_mass_by_axis": {"across c": 0.327, "along c": 0.324}, "unscreened_plasma_energy_eV": 1.26, "states_at_the_fermi_level_per_eV_cm3": 3.4e+21}}, "band_at_the_fermi_surface": {"slope_over_the_undoped_band's": 1.01, "at_each_pair_of_k_points": [1.01, 1.01, 1.0, 1.0], "with_only_the_seven_nearest_put_down_to_the_array": 1.01, "with_the_array's_own_slowing": 1.0, "weight_kept_percent": 99, "on_the_dopant_percent": 1.1, "mostly_in_its_shell": "p", "on_the_replaced_atom_when_undoped_percent": 0.6}, "scattering_potential_for_holes_eV_ang3": 11.0}, "r²SCAN, a meta-GGA": {"k_mesh": "4×4×4, shifted off Γ", "spin": "It was run without spin.", "outcome": "Each dopant gives 1 free hole to the host's valence band, or 3.8×10²⁰ cm⁻³.", "undoped_gap_eV": 0.553, "gap_change_eV": -0.028, "conduction_edge": {"shift_eV": 0.015, "weight_kept_percent": 100, "on_the_dopant_percent": 0.0}, "valence_edge": {"shift_eV": 0.043, "weight_kept_percent": 99, "on_the_dopant_percent": 1.1}, "next_valleys": [{"band": "conduction", "at": "0.33 of the way from Γ to Z", "from_the_edge_when_undoped_eV": 0.189, "change_eV": 0.018}], "free_holes": {"with_the_dopant": {"fermi_level_below_the_valence_edge_eV": 0.186, "fermi_level_below_the_conduction_edge_eV": 0.711, "optical_mass_in_electron_masses": 0.32, "unscreened_plasma_energy_eV": 1.27}, "undoped_in_a_uniform_background": {"gap_change_eV": 0.008, "fermi_level_below_the_valence_edge_eV": 0.187, "optical_mass_in_electron_masses": 0.319, "unscreened_plasma_energy_eV": 1.28}, "undoped_with_rigid_bands": {"fermi_level_below_the_valence_edge_eV": 0.187, "optical_mass_in_electron_masses": 0.318, "optical_mass_by_axis": {"across c": 0.319, "along c": 0.317}, "unscreened_plasma_energy_eV": 1.28, "states_at_the_fermi_level_per_eV_cm3": 3.4e+21}, "rigid_bands'_change_with_spin_orbit_coupling": {"fermi_level's_depth_eV": 0.036, "optical_mass_percent": 9}}, "band_at_the_fermi_surface": {"slope_over_the_undoped_band's": 1.0, "at_each_pair_of_k_points": [0.99, 0.99, 1.0, 1.0], "with_only_the_seven_nearest_put_down_to_the_array": 1.0, "with_the_array's_own_slowing": 0.99, "weight_kept_percent": 99, "on_the_dopant_percent": 1.1, "mostly_in_its_shell": "p", "on_the_replaced_atom_when_undoped_percent": 0.7}, "scattering_potential_for_holes_eV_ang3": 13.0}, "TASK, a meta-GGA made for band gaps": {"k_mesh": "4×4×4, shifted off Γ", "spin": "It was run without spin.", "outcome": "Each dopant gives 1 free hole to the host's valence band, or 3.8×10²⁰ cm⁻³.", "undoped_gap_eV": 0.757, "gap_change_eV": -0.032, "conduction_edge": {"shift_eV": 0.016, "weight_kept_percent": 100, "on_the_dopant_percent": 0.0}, "valence_edge": {"shift_eV": 0.048, "weight_kept_percent": 99, "on_the_dopant_percent": 1.1}, "next_valleys": [{"band": "conduction", "at": "0.33 of the way from Γ to Z", "from_the_edge_when_undoped_eV": 0.254, "change_eV": 0.02}], "free_holes": {"with_the_dopant": {"fermi_level_below_the_valence_edge_eV": 0.208, "fermi_level_below_the_conduction_edge_eV": 0.933, "optical_mass_in_electron_masses": 0.291, "unscreened_plasma_energy_eV": 1.34}, "undoped_in_a_uniform_background": {"gap_change_eV": 0.008, "fermi_level_below_the_valence_edge_eV": 0.209, "optical_mass_in_electron_masses": 0.29, "unscreened_plasma_energy_eV": 1.34}, "undoped_with_rigid_bands": {"fermi_level_below_the_valence_edge_eV": 0.209, "optical_mass_in_electron_masses": 0.29, "optical_mass_by_axis": {"across c": 0.291, "along c": 0.289}, "unscreened_plasma_energy_eV": 1.34, "states_at_the_fermi_level_per_eV_cm3": 3e+21}}, "band_at_the_fermi_surface": {"slope_over_the_undoped_band's": 1.0, "at_each_pair_of_k_points": [1.0, 0.99, 1.0, 1.0], "with_only_the_seven_nearest_put_down_to_the_array": 1.0, "with_the_array's_own_slowing": 0.99, "weight_kept_percent": 99, "on_the_dopant_percent": 1.1, "mostly_in_its_shell": "p", "on_the_replaced_atom_when_undoped_percent": 0.7}, "scattering_potential_for_holes_eV_ang3": 15.0}, "LAK, a meta-GGA made for gaps and bonding": {"k_mesh": "4×4×4, shifted off Γ", "spin": "It was run without spin.", "outcome": "Each dopant gives 1 free hole to the host's valence band, or 3.8×10²⁰ cm⁻³.", "undoped_gap_eV": 0.928, "gap_change_eV": -0.03, "conduction_edge": {"shift_eV": 0.018, "weight_kept_percent": 100, "on_the_dopant_percent": 0.0}, "valence_edge": {"shift_eV": 0.047, "weight_kept_percent": 99, "on_the_dopant_percent": 1.1}, "next_valleys": [{"band": "conduction", "at": "0.33 of the way from Γ to Z", "from_the_edge_when_undoped_eV": 0.156, "change_eV": 0.017}], "free_holes": {"with_the_dopant": {"fermi_level_below_the_valence_edge_eV": 0.181, "fermi_level_below_the_conduction_edge_eV": 1.08, "optical_mass_in_electron_masses": 0.336, "unscreened_plasma_energy_eV": 1.24}, "undoped_in_a_uniform_background": {"gap_change_eV": 0.007, "fermi_level_below_the_valence_edge_eV": 0.182, "optical_mass_in_electron_masses": 0.335, "unscreened_plasma_energy_eV": 1.25}, "undoped_with_rigid_bands": {"fermi_level_below_the_valence_edge_eV": 0.182, "optical_mass_in_electron_masses": 0.334, "optical_mass_by_axis": {"across c": 0.335, "along c": 0.333}, "unscreened_plasma_energy_eV": 1.25, "states_at_the_fermi_level_per_eV_cm3": 3.4e+21}}, "band_at_the_fermi_surface": {"slope_over_the_undoped_band's": 0.99, "at_each_pair_of_k_points": [0.99, 0.99, 1.0, 0.99], "with_only_the_seven_nearest_put_down_to_the_array": 0.99, "with_the_array's_own_slowing": 0.99, "weight_kept_percent": 99, "on_the_dopant_percent": 1.1, "mostly_in_its_shell": "p", "on_the_replaced_atom_when_undoped_percent": 0.7}, "scattering_potential_for_holes_eV_ang3": 15.0}, "agreement": "The methods agree on the number of free carriers. At the undoped lattice the gap narrows in HSE06, r²SCAN, TASK and LAK. Against the rigid bands', the optical mass changes by no more than 8% in HSE06, r²SCAN, TASK and LAK."}, "run_times": ["PBEsol relaxation of a doped cell in VASP, 12 runs (64 atoms): 261 to 554 s each on 8 vCPUs (AMD EPYC, Intel Xeon).", "r²SCAN relaxation of a doped cell in VASP (64 atoms): 609 s on 16 vCPUs (Intel Xeon).", "r²SCAN relaxation of a doped cell in VASP, 4 runs (64 to 128 atoms): 730 to 1,488 s each on 32 vCPUs (AMD EPYC, Intel Xeon).", "r²SCAN bands of the doped cell in VASP (128 atoms): 2,950 s on 32 vCPUs (Intel Xeon).", "r²SCAN stress of the doped cell in VASP (128 atoms): 2,624 s on 32 vCPUs (AMD EPYC).", "r²SCAN stress of the undoped cell in VASP (128 atoms): 2,917 s on 32 vCPUs (AMD EPYC).", "r²SCAN bands of the undoped cell in VASP (128 atoms): 1,319 s on 32 vCPUs (AMD EPYC).", "r²SCAN bands of the undoped cell with carriers in a uniform background in VASP (128 atoms): 1,868 s on 32 vCPUs (AMD EPYC).", "TASK bands of the doped cell in VASP (128 atoms): 1,590 s on 32 vCPUs (Intel Xeon).", "TASK bands of the undoped cell in VASP (128 atoms): 1,577 s on 32 vCPUs (AMD EPYC).", "TASK bands of the undoped cell with carriers in a uniform background in VASP (128 atoms): 1,744 s on 32 vCPUs (AMD EPYC).", "LAK bands of the doped cell in VASP (128 atoms): 2,229 s on 32 vCPUs (AMD EPYC).", "LAK bands of the undoped cell in VASP (128 atoms): 1,710 s on 32 vCPUs (AMD EPYC).", "LAK bands of the undoped cell with carriers in a uniform background in VASP (128 atoms): 1,680 s on 32 vCPUs (Intel Xeon).", "HSE06 bands of the doped cell in VASP (128 atoms): 15,767 s on 32 vCPUs (AMD EPYC).", "HSE06 bands of the undoped cell in VASP (128 atoms): 13,895 s on 32 vCPUs (AMD EPYC).", "HSE06 bands of the undoped cell with carriers in a uniform background in VASP (128 atoms): 13,331 s on 32 vCPUs (AMD EPYC)."]}